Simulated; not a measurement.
{"formula": "La2NiGaSe5", "space_group": "Cmc2_1", "property": "magnetic ground state among collinear orders", "method": {"name": "r²SCAN", "program": "dft", "known_error": "On insulators without a U in our tests, it told rightly whether a magnet has a net moment or is an antiferromagnet in 124 of 135, missed measured ordered moments by 0.4 μB on average, and gave an order to 9 of 22 that really have none. Its competing phases and elements may have used any of our builds. Put on one zero, their energies agreed within 0.13 meV per atom in nine of ten, but about one magnetic run in fifty ended in another state."}, "notes": ["The moments are spins alone, and a site's is that within a sphere whose radius is about 0.4 of its atom's shortest bond."], "caution": "Some of these results are doubtful; see the notes after them.", "structure": {"cell": {"a": 4.137, "b": 18.22, "c": 11.831}, "sites": [["La", "4a", 0, 0.1089, 0], ["La", "4a", 0, 0.1352, 0.3764], ["Ni", "4a", 0, 0.2669, 0.536], ["Ga", "4a", 0, 0.4247, 0.2327], ["Se", "4a", 0, 0.0499, 0.6249], ["Se", "4a", 0, 0.3102, 0.3392], ["Se", "4a", 0, 0.294, 0.028], ["Se", "4a", 0, 0.3602, 0.6789], ["Se", "4a", 0, 0.5039, 0.3988]], "relaxed_in": "r²SCAN", "starting_structure": "a calculated one from the Alexandria database"}, "values": {"magnetic_order": "antiferromagnetic", "kind_of_order_is_decided_in_this_method": true, "net_moment_μB_per_formula_unit": 0.0, "site_moments_μB": {"Ni": [0.81, -0.81]}, "list_of_orders": [{"order": "the ground state's order (spins opposed in all of the Ni–Ni pairs at 4.14 Å, half at 6.29 Å and half at 9.34 Å)", "energy_meV_per_magnetic_atom": -10.9}, {"order": "spins opposed in none of the Ni–Ni pairs at 4.14 Å, all at 6.29 Å and none at 9.34 Å", "energy_meV_per_magnetic_atom": -2.2}, {"order": "spins opposed in none of the Ni–Ni pairs at 4.14 Å, all at 6.29 Å and all at 9.34 Å", "energy_meV_per_magnetic_atom": -2.0}, {"order": "spins opposed in none of the Ni–Ni pairs at 4.14 Å, half at 6.29 Å and none at 9.34 Å", "energy_meV_per_magnetic_atom": -1.2}, {"order": "parallel spins", "energy_meV_per_magnetic_atom": 0}]}, "ground_state": {"method": "r²SCAN", "program": "dft", "energy_above_hull_meV_per_atom": 90}, "notes_on_the_results": {"notes": ["By their coarse meshes of k-points, the list's energies can be several meV off.", "Spins are opposed in all of the Ni–Ni pairs at 4.14 Å. The spins form (110) layers 1.9 to 2.2 Å apart, two up and two down.", "This is the lowest state found from eight collinear starts. The list's distances and energies, per Ni, are from rougher runs with fewer k-points, on the structure relaxed from parallel spins. With the two compared states relaxed and with the full k-points, this state lies 13.1 meV per Ni below parallel spins. The list leaves out further states, from −1.1 up.", "Calculated moments can open a gap as narrow as this crystal's in one that is really a metal, as r²SCAN's do in TaSe₂, though a real gap may also be wider."]}}